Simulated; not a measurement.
{"formula": "Cs3Pr2PmS6", "space_group": "C2/m", "property": "band gap", "method": {"name": "HSE06, without phonons or spin–orbit coupling", "program": "our DFT code", "known_error": "In our tests on six semiconductors with 4f electrons in the core, HSE06's gap was narrower than the measured one, mostly an edge of absorption, by 0.35 eV on average and by up to 0.6."}, "notes": ["HSE06's band edges were sought on its k-mesh, at points where the ground state's bands lie at or near their edges, and where its own levels pointed to a narrower gap. So a place that symmetry doesn't fix is usually taken from those bands, and is only rough.", "Real 4f levels can lie within the gap, and absorb light below it.", "Coordinates of k are in the reciprocal axes of the conventional cell.", "The remaining notes are on the crystal's structure and ground state.", "Pr and Pm are calculated as trivalent, with their 4f electrons held in the core, so those moments and levels are left out. Their PAW files are pslibrary's, regenerated with an added f projector that was set by agreement with VASP."], "values": {"band_gap_eV": 3.0, "gap_type": "indirect", "valence_top_at": "Γ", "conduction_bottom_at": "zone-boundary point k = (0, 1, 0)", "least_direct_gap_eV": 3.25, "least_direct_gap_at": "near k = (0.5, 0.39, −0.5)"}, "structure": {"cell": {"a": 7.309, "b": 12.66, "c": 8.42, "beta": 106.81}, "sites": [["Cs", "2a", 0, 0, 0], ["Cs", "4g", 0, 0.3327, 0], ["Pr", "4h", 0, 0.1667, 0.5], ["Pm", "2d", 0, 0.5, 0.5], ["S", "4i", 0.2336, 0, 0.6893], ["S", "8j", 0.2278, 0.3352, 0.6891]], "relaxed_in": "r²SCAN+rVV10", "starting_structure": "a calculated one from the Alexandria database"}, "ground_state": {"method": "r²SCAN+rVV10", "program": "our DFT code", "energy_above_hull_meV_per_atom": 3, "band_gap_eV": 2.4, "magnetic_order_without_4f_moments": "none"}, "run_times": {"this_property": ["Our DFT code, HSE06 single point with band energies (12 atoms, 30 k-points, bands at 7 k-points): 4.5 min on 16 vCPUs (Intel Xeon)."]}}